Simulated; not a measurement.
{"series": "A film of polar (Pca2₁) ZrO₂, at the polar bulk's lattice, between Ti(0001) electrodes", "what_changes": "the film's orientation", "about": "These values are gathered from the members' own records, and the series may have further members that aren't given here. A pair of members is compared in the methods that have both. The methods disagree on it if two put it in opposite orders, each by more than any stated margin, and it's otherwise too close to tell if one is within that margin. Signs are counted likewise. A percentage is null where the mean size is within the margin. Agreement between methods doesn't show that they're right.", "quantities": [{"quantity": "the electron barrier at the top electrode, with the polarisation pointing towards it, with HSE06's band edges, in eV", "methods_and_checks": ["Each is a shorted, periodic stack at 0 K, relaxed in r²SCAN+rVV10 in VASP from one domain, with interfaces that the learned potential PET-MAD proposed. The other methods are single points on that structure. The electrodes are strained onto the film, by amounts and in cells that can differ between members. An alloy is one ordered arrangement. A stack with an electrode of pure Fe, Co or Ni has collinear spin, and any other has no spin, even if it's magnetic. A barrier is the distance from the Fermi level to the film's band edge, extrapolated to its outermost cations along the straight line of the electrostatic potential at its middle's atoms, whose slope is the field. In a polar (001) fluorite that line is fitted with a tail from each face, which falls to 31% a plane, so its field is the one that the middle would have without the faces' distortions. The values with HSE06's edges are r²SCAN+rVV10's, moved by HSE06's shift of the edge in the film's bulk, so for one bulk their changes are r²SCAN+rVV10's own. These ideal interfaces miss our marks against measured ones, which are rough, oxidised and full of defects. Our 52 barriers with HSE06's edges are a mean of 0.6 eV (28%) off, counting three that we couldn't calculate as wholly wrong, and their changes between electrodes 0.47 eV (94%), with 71% of signs right. In GaN the Fermi level always came out too near the valence band, by up to 1.2 eV. In our own tests, HSE06 in the whole stack differed from its edges alone by a mean of 0.15 eV, and by up to 0.7 (25%). An electrode twice as thick moved two stacks' barriers by up to 0.07 eV (3%), and Quantum ESPRESSO matched VASP's PBEsol barriers to a mean of 0.01 eV (under 1%). Faces of nearly the same energy can have very different barriers, and the search can miss a lower one. Between HfO₂, Hf₀.₅Zr₀.₅O₂ and ZrO₂ on one electrode, beyond the usual shift between those films, 30% of the barriers differed by over 0.25 eV (14% of their mean), and the worst by 2.5 eV, which can reverse the change on switching. So such a difference may come from the face that was found, and not from the film or electrode."], "members": [{"member": "(001), 8 cation planes thick", "note": "Its cell has 80 Å², with an electrode strained by up to 4%. The film is reconstructed at the face that the polarisation points towards, which can move a barrier by several tenths of an eV.", "HSE06's edges on r²SCAN+rVV10's line-up": 0.85}, {"member": "(111), 6 cation planes thick", "note": "Its cell has 46 Å², with an electrode strained by up to 7%. It has doubts on a distorted electrode. ", "HSE06's edges on r²SCAN+rVV10's line-up": 1.42}]}, {"quantity": "the electron barrier at the top electrode, with the polarisation pointing towards it, in eV", "methods_and_checks": ["Each is a shorted, periodic stack at 0 K, relaxed in r²SCAN+rVV10 in VASP from one domain, with interfaces that the learned potential PET-MAD proposed. The other methods are single points on that structure. The electrodes are strained onto the film, by amounts and in cells that can differ between members. An alloy is one ordered arrangement. A stack with an electrode of pure Fe, Co or Ni has collinear spin, and any other has no spin, even if it's magnetic. A barrier is the distance from the Fermi level to the film's band edge, extrapolated to its outermost cations along the straight line of the electrostatic potential at its middle's atoms, whose slope is the field. In a polar (001) fluorite that line is fitted with a tail from each face, which falls to 31% a plane, so its field is the one that the middle would have without the faces' distortions. These ideal interfaces miss our marks against measured ones, which are rough, oxidised and full of defects. Our 52 barriers with HSE06's edges are a mean of 0.6 eV (28%) off, counting three that we couldn't calculate as wholly wrong, and their changes between electrodes 0.47 eV (94%), with 71% of signs right. In GaN the Fermi level always came out too near the valence band, by up to 1.2 eV. In our own tests, HSE06 in the whole stack differed from its edges alone by a mean of 0.15 eV, and by up to 0.7 (25%). An electrode twice as thick moved two stacks' barriers by up to 0.07 eV (3%), and Quantum ESPRESSO matched VASP's PBEsol barriers to a mean of 0.01 eV (under 1%). Faces of nearly the same energy can have very different barriers, and the search can miss a lower one. Between HfO₂, Hf₀.₅Zr₀.₅O₂ and ZrO₂ on one electrode, beyond the usual shift between those films, 30% of the barriers differed by over 0.25 eV (14% of their mean), and the worst by 2.5 eV, which can reverse the change on switching. So such a difference may come from the face that was found, and not from the film or electrode."], "members": [{"member": "(001), 8 cation planes thick", "note": "Its cell has 80 Å², with an electrode strained by up to 4%. The film is reconstructed at the face that the polarisation points towards, which can move a barrier by several tenths of an eV.", "r²SCAN+rVV10": 0.44, "PBEsol": 0.36, "LDA": 0.34, "RPBE": 0.37, "TASK": 0.54}, {"member": "(111), 6 cation planes thick", "note": "Its cell has 46 Å², with an electrode strained by up to 7%. It has doubts on a distorted electrode. ", "r²SCAN+rVV10": 1.01, "PBEsol": 0.83, "LDA": 0.79, "RPBE": 0.88, "TASK": 1.25}], "agreement": {"margin": 0.05, "all methods": {"on_each_member's_sign": {"agree": 2, "disagree": 0}, "on_each_pair's_order": {"agree": 1, "disagree": 0}}, "PBEsol against r²SCAN+rVV10": {"on_each_member's_sign": {"agree": 2, "disagree": 0}, "on_each_pair's_order": {"agree": 1, "disagree": 0}, "mean_difference": -0.13, "mean_absolute_difference_as_percent_of_the_mean_size": 17.9, "mean_absolute_difference_in_changes_between_members_as_percent_of_their_mean_size": 17.5}, "LDA against r²SCAN+rVV10": {"on_each_member's_sign": {"agree": 2, "disagree": 0}, "on_each_pair's_order": {"agree": 1, "disagree": 0}, "mean_difference": -0.16, "mean_absolute_difference_as_percent_of_the_mean_size": 22.1, "mean_absolute_difference_in_changes_between_members_as_percent_of_their_mean_size": 21.1}, "RPBE against r²SCAN+rVV10": {"on_each_member's_sign": {"agree": 2, "disagree": 0}, "on_each_pair's_order": {"agree": 1, "disagree": 0}, "mean_difference": -0.1, "mean_absolute_difference_as_percent_of_the_mean_size": 13.8, "mean_absolute_difference_in_changes_between_members_as_percent_of_their_mean_size": 10.5}, "TASK against r²SCAN+rVV10": {"on_each_member's_sign": {"agree": 2, "disagree": 0}, "on_each_pair's_order": {"agree": 1, "disagree": 0}, "mean_difference": 0.17, "mean_absolute_difference_as_percent_of_the_mean_size": 23.4, "mean_absolute_difference_in_changes_between_members_as_percent_of_their_mean_size": 24.6}}}, {"quantity": "the electron barrier at the top electrode, with the polarisation pointing away from it, with HSE06's band edges, in eV", "methods_and_checks": ["Each is a shorted, periodic stack at 0 K, relaxed in r²SCAN+rVV10 in VASP from one domain, with interfaces that the learned potential PET-MAD proposed. The other methods are single points on that structure. The electrodes are strained onto the film, by amounts and in cells that can differ between members. An alloy is one ordered arrangement. A stack with an electrode of pure Fe, Co or Ni has collinear spin, and any other has no spin, even if it's magnetic. A barrier is the distance from the Fermi level to the film's band edge, extrapolated to its outermost cations along the straight line of the electrostatic potential at its middle's atoms, whose slope is the field. In a polar (001) fluorite that line is fitted with a tail from each face, which falls to 31% a plane, so its field is the one that the middle would have without the faces' distortions. The values with HSE06's edges are r²SCAN+rVV10's, moved by HSE06's shift of the edge in the film's bulk, so for one bulk their changes are r²SCAN+rVV10's own. These ideal interfaces miss our marks against measured ones, which are rough, oxidised and full of defects. Our 52 barriers with HSE06's edges are a mean of 0.6 eV (28%) off, counting three that we couldn't calculate as wholly wrong, and their changes between electrodes 0.47 eV (94%), with 71% of signs right. In GaN the Fermi level always came out too near the valence band, by up to 1.2 eV. In our own tests, HSE06 in the whole stack differed from its edges alone by a mean of 0.15 eV, and by up to 0.7 (25%). An electrode twice as thick moved two stacks' barriers by up to 0.07 eV (3%), and Quantum ESPRESSO matched VASP's PBEsol barriers to a mean of 0.01 eV (under 1%). Faces of nearly the same energy can have very different barriers, and the search can miss a lower one. Between HfO₂, Hf₀.₅Zr₀.₅O₂ and ZrO₂ on one electrode, beyond the usual shift between those films, 30% of the barriers differed by over 0.25 eV (14% of their mean), and the worst by 2.5 eV, which can reverse the change on switching. So such a difference may come from the face that was found, and not from the film or electrode."], "members": [{"member": "(001), 8 cation planes thick", "note": "Its cell has 80 Å², with an electrode strained by up to 4%. The film is reconstructed at the face that the polarisation points towards, which can move a barrier by several tenths of an eV.", "HSE06's edges on r²SCAN+rVV10's line-up": 1.18}, {"member": "(111), 6 cation planes thick", "note": "Its cell has 46 Å², with an electrode strained by up to 7%. It has doubts on a distorted electrode. ", "HSE06's edges on r²SCAN+rVV10's line-up": 1.32}]}, {"quantity": "the electron barrier at the top electrode, with the polarisation pointing away from it, in eV", "methods_and_checks": ["Each is a shorted, periodic stack at 0 K, relaxed in r²SCAN+rVV10 in VASP from one domain, with interfaces that the learned potential PET-MAD proposed. The other methods are single points on that structure. The electrodes are strained onto the film, by amounts and in cells that can differ between members. An alloy is one ordered arrangement. A stack with an electrode of pure Fe, Co or Ni has collinear spin, and any other has no spin, even if it's magnetic. A barrier is the distance from the Fermi level to the film's band edge, extrapolated to its outermost cations along the straight line of the electrostatic potential at its middle's atoms, whose slope is the field. In a polar (001) fluorite that line is fitted with a tail from each face, which falls to 31% a plane, so its field is the one that the middle would have without the faces' distortions. These ideal interfaces miss our marks against measured ones, which are rough, oxidised and full of defects. Our 52 barriers with HSE06's edges are a mean of 0.6 eV (28%) off, counting three that we couldn't calculate as wholly wrong, and their changes between electrodes 0.47 eV (94%), with 71% of signs right. In GaN the Fermi level always came out too near the valence band, by up to 1.2 eV. In our own tests, HSE06 in the whole stack differed from its edges alone by a mean of 0.15 eV, and by up to 0.7 (25%). An electrode twice as thick moved two stacks' barriers by up to 0.07 eV (3%), and Quantum ESPRESSO matched VASP's PBEsol barriers to a mean of 0.01 eV (under 1%). Faces of nearly the same energy can have very different barriers, and the search can miss a lower one. Between HfO₂, Hf₀.₅Zr₀.₅O₂ and ZrO₂ on one electrode, beyond the usual shift between those films, 30% of the barriers differed by over 0.25 eV (14% of their mean), and the worst by 2.5 eV, which can reverse the change on switching. So such a difference may come from the face that was found, and not from the film or electrode."], "members": [{"member": "(001), 8 cation planes thick", "note": "Its cell has 80 Å², with an electrode strained by up to 4%. The film is reconstructed at the face that the polarisation points towards, which can move a barrier by several tenths of an eV.", "r²SCAN+rVV10": 0.77, "PBEsol": 0.66, "LDA": 0.64, "RPBE": 0.68, "TASK": 0.93}, {"member": "(111), 6 cation planes thick", "note": "Its cell has 46 Å², with an electrode strained by up to 7%. It has doubts on a distorted electrode. ", "r²SCAN+rVV10": 0.91, "PBEsol": 0.75, "LDA": 0.72, "RPBE": 0.8, "TASK": 1.14}], "agreement": {"margin": 0.05, "all methods": {"on_each_member's_sign": {"agree": 2, "disagree": 0}, "on_each_pair's_order": {"agree": 1, "disagree": 0}}, "PBEsol against r²SCAN+rVV10": {"on_each_member's_sign": {"agree": 2, "disagree": 0}, "on_each_pair's_order": {"agree": 1, "disagree": 0}, "mean_difference": -0.135, "mean_absolute_difference_as_percent_of_the_mean_size": 16.1, "mean_absolute_difference_in_changes_between_members_as_percent_of_their_mean_size": 35.7}, "LDA against r²SCAN+rVV10": {"on_each_member's_sign": {"agree": 2, "disagree": 0}, "on_each_pair's_order": {"agree": 1, "disagree": 0}, "mean_difference": -0.16, "mean_absolute_difference_as_percent_of_the_mean_size": 19.0, "mean_absolute_difference_in_changes_between_members_as_percent_of_their_mean_size": 42.9}, "RPBE against r²SCAN+rVV10": {"on_each_member's_sign": {"agree": 2, "disagree": 0}, "on_each_pair's_order": {"agree": 1, "disagree": 0}, "mean_difference": -0.1, "mean_absolute_difference_as_percent_of_the_mean_size": 11.9, "mean_absolute_difference_in_changes_between_members_as_percent_of_their_mean_size": 14.3}, "TASK against r²SCAN+rVV10": {"on_each_member's_sign": {"agree": 2, "disagree": 0}, "on_each_pair's_order": {"agree": 1, "disagree": 0}, "mean_difference": 0.195, "mean_absolute_difference_as_percent_of_the_mean_size": 23.2, "mean_absolute_difference_in_changes_between_members_as_percent_of_their_mean_size": 50.0}}}, {"quantity": "the upward polarisation in the film's middle, as a share of the bulk's at the same strain, after relaxing from the upward state", "methods_and_checks": ["Each is a shorted, periodic stack at 0 K, relaxed in r²SCAN+rVV10 in VASP from one domain, with interfaces that the learned potential PET-MAD proposed. The other methods are single points on that structure. The electrodes are strained onto the film, by amounts and in cells that can differ between members. An alloy is one ordered arrangement. A stack with an electrode of pure Fe, Co or Ni has collinear spin, and any other has no spin, even if it's magnetic. The barriers' changes on switching also miss our mark. Eight are a mean of 0.7 eV (130%) from measured ones, which is worse than guessing no change. SrRuO₃'s screening length on BaTiO₃ is 2.1 and 3.4 times two measured ones. An electrode twice as thick moved two stacks' changes by 0.05 eV (14 and 10%). Faces of nearly the same energy can have very different barriers, and the search can miss a lower one. Between HfO₂, Hf₀.₅Zr₀.₅O₂ and ZrO₂ on one electrode, beyond the usual shift between those films, 30% of the barriers differed by over 0.25 eV (14% of their mean), and the worst by 2.5 eV, which can reverse the change on switching. So such a difference may come from the face that was found, and not from the film or electrode."], "members": [{"member": "(001), 8 cation planes thick", "note": "Its cell has 80 Å², with an electrode strained by up to 4%. The film is reconstructed at the face that the polarisation points towards, which can move a barrier by several tenths of an eV.", "r²SCAN+rVV10": 0.94}, {"member": "(111), 6 cation planes thick", "note": "Its cell has 46 Å², with an electrode strained by up to 7%. It has doubts on a distorted electrode. ", "r²SCAN+rVV10": 1.08}]}, {"quantity": "the top electrode's electron barrier with the polarisation pointing away from it, less that with it pointing towards it, in eV", "methods_and_checks": ["Each is a shorted, periodic stack at 0 K, relaxed in r²SCAN+rVV10 in VASP from one domain, with interfaces that the learned potential PET-MAD proposed. The other methods are single points on that structure. The electrodes are strained onto the film, by amounts and in cells that can differ between members. An alloy is one ordered arrangement. A stack with an electrode of pure Fe, Co or Ni has collinear spin, and any other has no spin, even if it's magnetic. A barrier is the distance from the Fermi level to the film's band edge, extrapolated to its outermost cations along the straight line of the electrostatic potential at its middle's atoms, whose slope is the field. In a polar (001) fluorite that line is fitted with a tail from each face, which falls to 31% a plane, so its field is the one that the middle would have without the faces' distortions. A cubic electrode on a perovskite starts from one registry in both polarities, and otherwise each polarity has its own lowest interfaces. A change in their bonding can outweigh the imperfect screening, and reverse the sign. The barriers' changes on switching also miss our mark. Eight are a mean of 0.7 eV (130%) from measured ones, which is worse than guessing no change. SrRuO₃'s screening length on BaTiO₃ is 2.1 and 3.4 times two measured ones. An electrode twice as thick moved two stacks' changes by 0.05 eV (14 and 10%). Faces of nearly the same energy can have very different barriers, and the search can miss a lower one. Between HfO₂, Hf₀.₅Zr₀.₅O₂ and ZrO₂ on one electrode, beyond the usual shift between those films, 30% of the barriers differed by over 0.25 eV (14% of their mean), and the worst by 2.5 eV, which can reverse the change on switching. So such a difference may come from the face that was found, and not from the film or electrode."], "members": [{"member": "(001), 8 cation planes thick", "note": "Its cell has 80 Å², with an electrode strained by up to 4%. The film is reconstructed at the face that the polarisation points towards, which can move a barrier by several tenths of an eV.", "r²SCAN+rVV10": 0.33, "PBEsol": 0.3, "LDA": 0.3, "RPBE": 0.31, "TASK": 0.39}, {"member": "(111), 6 cation planes thick", "note": "Its cell has 46 Å², with an electrode strained by up to 7%. It has doubts on a distorted electrode. ", "r²SCAN+rVV10": -0.1, "PBEsol": -0.08, "LDA": -0.08, "RPBE": -0.08, "TASK": -0.1}], "agreement": {"margin": 0.05, "all methods": {"on_each_member's_sign": {"agree": 2, "disagree": 0}, "on_each_pair's_order": {"agree": 1, "disagree": 0}}, "PBEsol against r²SCAN+rVV10": {"on_each_member's_sign": {"agree": 2, "disagree": 0}, "on_each_pair's_order": {"agree": 1, "disagree": 0}, "mean_difference": -0.005, "mean_absolute_difference_as_percent_of_the_mean_size": 11.6, "mean_absolute_difference_in_changes_between_members_as_percent_of_their_mean_size": 11.6}, "LDA against r²SCAN+rVV10": {"on_each_member's_sign": {"agree": 2, "disagree": 0}, "on_each_pair's_order": {"agree": 1, "disagree": 0}, "mean_difference": -0.005, "mean_absolute_difference_as_percent_of_the_mean_size": 11.6, "mean_absolute_difference_in_changes_between_members_as_percent_of_their_mean_size": 11.6}, "RPBE against r²SCAN+rVV10": {"on_each_member's_sign": {"agree": 2, "disagree": 0}, "on_each_pair's_order": {"agree": 1, "disagree": 0}, "mean_difference": 0.0, "mean_absolute_difference_as_percent_of_the_mean_size": 9.3, "mean_absolute_difference_in_changes_between_members_as_percent_of_their_mean_size": 9.3}, "TASK against r²SCAN+rVV10": {"on_each_member's_sign": {"agree": 2, "disagree": 0}, "on_each_pair's_order": {"agree": 1, "disagree": 0}, "mean_difference": 0.03, "mean_absolute_difference_as_percent_of_the_mean_size": 14.0, "mean_absolute_difference_in_changes_between_members_as_percent_of_their_mean_size": 14.0}}}, {"quantity": "the top electrode's effective screening length, in Å", "methods_and_checks": ["Each is a shorted, periodic stack at 0 K, relaxed in r²SCAN+rVV10 in VASP from one domain, with interfaces that the learned potential PET-MAD proposed. The other methods are single points on that structure. The electrodes are strained onto the film, by amounts and in cells that can differ between members. An alloy is one ordered arrangement. A stack with an electrode of pure Fe, Co or Ni has collinear spin, and any other has no spin, even if it's magnetic. A barrier is the distance from the Fermi level to the film's band edge, extrapolated to its outermost cations along the straight line of the electrostatic potential at its middle's atoms, whose slope is the field. In a polar (001) fluorite that line is fitted with a tail from each face, which falls to 31% a plane, so its field is the one that the middle would have without the faces' distortions. The effective screening length is ε₀ times the barrier's change on switching, over the displacement field's. A cubic electrode on a perovskite starts from one registry in both polarities, and otherwise each polarity has its own lowest interfaces. A change in their bonding can outweigh the imperfect screening, and reverse the sign. The barriers' changes on switching also miss our mark. Eight are a mean of 0.7 eV (130%) from measured ones, which is worse than guessing no change. SrRuO₃'s screening length on BaTiO₃ is 2.1 and 3.4 times two measured ones. An electrode twice as thick moved two stacks' changes by 0.05 eV (14 and 10%). Faces of nearly the same energy can have very different barriers, and the search can miss a lower one. Between HfO₂, Hf₀.₅Zr₀.₅O₂ and ZrO₂ on one electrode, beyond the usual shift between those films, 30% of the barriers differed by over 0.25 eV (14% of their mean), and the worst by 2.5 eV, which can reverse the change on switching. So such a difference may come from the face that was found, and not from the film or electrode."], "members": [{"member": "(001), 8 cation planes thick", "note": "Its cell has 80 Å², with an electrode strained by up to 4%. The film is reconstructed at the face that the polarisation points towards, which can move a barrier by several tenths of an eV.", "r²SCAN+rVV10": 0.029}, {"member": "(111), 6 cation planes thick", "note": "Its cell has 46 Å², with an electrode strained by up to 7%. It has doubts on a distorted electrode. ", "r²SCAN+rVV10": -0.013}]}, {"quantity": "the field along the polarisation, in MV/cm", "methods_and_checks": ["Each is a shorted, periodic stack at 0 K, relaxed in r²SCAN+rVV10 in VASP from one domain, with interfaces that the learned potential PET-MAD proposed. The other methods are single points on that structure. The electrodes are strained onto the film, by amounts and in cells that can differ between members. An alloy is one ordered arrangement. A stack with an electrode of pure Fe, Co or Ni has collinear spin, and any other has no spin, even if it's magnetic. A barrier is the distance from the Fermi level to the film's band edge, extrapolated to its outermost cations along the straight line of the electrostatic potential at its middle's atoms, whose slope is the field. In a polar (001) fluorite that line is fitted with a tail from each face, which falls to 31% a plane, so its field is the one that the middle would have without the faces' distortions. A cubic electrode on a perovskite starts from one registry in both polarities, and otherwise each polarity has its own lowest interfaces. A change in their bonding can outweigh the imperfect screening, and reverse the sign. The barriers' changes on switching also miss our mark. Eight are a mean of 0.7 eV (130%) from measured ones, which is worse than guessing no change. SrRuO₃'s screening length on BaTiO₃ is 2.1 and 3.4 times two measured ones. An electrode twice as thick moved two stacks' changes by 0.05 eV (14 and 10%). Faces of nearly the same energy can have very different barriers, and the search can miss a lower one. Between HfO₂, Hf₀.₅Zr₀.₅O₂ and ZrO₂ on one electrode, beyond the usual shift between those films, 30% of the barriers differed by over 0.25 eV (14% of their mean), and the worst by 2.5 eV, which can reverse the change on switching. So such a difference may come from the face that was found, and not from the film or electrode."], "members": [{"member": "(001), 8 cation planes thick", "note": "Its cell has 80 Å², with an electrode strained by up to 4%. The film is reconstructed at the face that the polarisation points towards, which can move a barrier by several tenths of an eV.", "r²SCAN+rVV10": -1.87, "PBEsol": -1.71, "LDA": -1.69, "RPBE": -1.75, "TASK": -2.2}, {"member": "(111), 6 cation planes thick", "note": "Its cell has 46 Å², with an electrode strained by up to 7%. It has doubts on a distorted electrode. ", "r²SCAN+rVV10": 0.68, "PBEsol": 0.54, "LDA": 0.52, "RPBE": 0.56, "TASK": 0.71}], "agreement": {"margin": 0.3, "all methods": {"on_each_member's_sign": {"agree": 2, "disagree": 0}, "on_each_pair's_order": {"agree": 1, "disagree": 0}}, "PBEsol against r²SCAN+rVV10": {"on_each_member's_sign": {"agree": 2, "disagree": 0}, "on_each_pair's_order": {"agree": 1, "disagree": 0}, "mean_difference": 0.01, "mean_absolute_difference_as_percent_of_the_mean_size": 11.8, "mean_absolute_difference_in_changes_between_members_as_percent_of_their_mean_size": 11.8}, "LDA against r²SCAN+rVV10": {"on_each_member's_sign": {"agree": 2, "disagree": 0}, "on_each_pair's_order": {"agree": 1, "disagree": 0}, "mean_difference": 0.01, "mean_absolute_difference_as_percent_of_the_mean_size": 13.3, "mean_absolute_difference_in_changes_between_members_as_percent_of_their_mean_size": 13.3}, "RPBE against r²SCAN+rVV10": {"on_each_member's_sign": {"agree": 2, "disagree": 0}, "on_each_pair's_order": {"agree": 1, "disagree": 0}, "mean_difference": 0.0, "mean_absolute_difference_as_percent_of_the_mean_size": 9.4, "mean_absolute_difference_in_changes_between_members_as_percent_of_their_mean_size": 9.4}, "TASK against r²SCAN+rVV10": {"on_each_member's_sign": {"agree": 2, "disagree": 0}, "on_each_pair's_order": {"agree": 1, "disagree": 0}, "mean_difference": -0.15, "mean_absolute_difference_as_percent_of_the_mean_size": 14.1, "mean_absolute_difference_in_changes_between_members_as_percent_of_their_mean_size": 14.1}}}]}